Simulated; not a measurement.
{"formula": "Mo3Al", "space_group": "Pm-3n", "property": "shifts of the vibrations at Γ with pressure", "method": {"name": "harmonic modes at Γ, from force constants by perturbation theory in r²SCAN, in cells with 2% less and more volume, with the shape and atoms relaxed", "program": "The DFT code, with our own scripts for the modes and their slopes", "known_error": "In our only test on a metal, Sb, the slope was nearly twice the measured one, while in 14 insulators without moments, half of 62 measured slopes, all under 10 cm⁻¹ per GPa, were met within 0.4."}, "notes": ["A Grüneisen parameter is −d ln ν/d ln V, and a slope is that times the frequency over the bulk modulus, both at zero pressure and 0 K.", "In our tests, two codes' Grüneisen parameters differed by up to 0.15 for lines above 170 cm⁻¹, and mostly by up to 0.4 for those from 90 to 150, and none under 90 was compared. For a line near 90 cm⁻¹ that pressure softens fast, they were −5.9 and −4.4.", "The k-points can move a metal's low modes far: in our tests a denser mesh raised one by half in one metal, and made a large imaginary one real in another."], "caution": "Some of these results are doubtful; see the notes after them.", "values": {"highest_mode_slope_cm-1_per_GPa": 2.5, "highest_mode_gruneisen_parameter": 1.65, "least_gruneisen_parameter_of_modes_from_50_cm-1": 1.3, "modes": [{"frequency_cm-1": 162, "symmetry": "T1u", "allowed_in": "infrared", "gruneisen_parameter": 1.3, "slope_cm-1_per_GPa": 0.9, "kinetic_energy_and_motion": "Mo 98%"}, {"frequency_cm-1": 168, "symmetry": "T2u", "allowed_in": "neither Raman nor infrared", "gruneisen_parameter": 2.4, "slope_cm-1_per_GPa": 1.7, "kinetic_energy_and_motion": "Mo 85%, Al 15%"}, {"frequency_cm-1": 205, "symmetry": "T1g", "allowed_in": "neither Raman nor infrared", "gruneisen_parameter": 1.42, "slope_cm-1_per_GPa": 1.2, "kinetic_energy_and_motion": "Mo 100%"}, {"frequency_cm-1": 213, "symmetry": "T2g", "allowed_in": "Raman", "gruneisen_parameter": 1.83, "slope_cm-1_per_GPa": 1.7, "kinetic_energy_and_motion": "Mo 100%"}, {"frequency_cm-1": 279, "symmetry": "A2g", "allowed_in": "neither Raman nor infrared", "gruneisen_parameter": 2.59, "slope_cm-1_per_GPa": 3.1, "kinetic_energy_and_motion": "Mo 100%"}, {"frequency_cm-1": 284, "symmetry": "Eg", "allowed_in": "Raman", "gruneisen_parameter": 2.82, "slope_cm-1_per_GPa": 3.4, "kinetic_energy_and_motion": "Mo 100%"}, {"frequency_cm-1": 340, "symmetry": "T1u", "allowed_in": "infrared", "gruneisen_parameter": 1.62, "slope_cm-1_per_GPa": 2.4, "kinetic_energy_and_motion": "Al 89%"}, {"frequency_cm-1": 353, "symmetry": "T2u", "allowed_in": "neither Raman nor infrared", "gruneisen_parameter": 1.65, "slope_cm-1_per_GPa": 2.5, "kinetic_energy_and_motion": "Al 85%, Mo 15%"}], "bulk_modulus_GPa": 235}, "structure": {"cell": {"a": 4.946}, "sites": [["Mo", "6c", 0.25, 0, 0.5], ["Al", "2a", 0, 0, 0]], "relaxed_in": "r²SCAN", "starting_structure": "a calculated one from the Materials Project"}, "ground_state": {"method": "r²SCAN", "program": "dft", "energy_above_hull_meV_per_atom": 0, "magnetic_order": "none"}, "notes_on_the_results": {"notes": ["If it's really a metal, free electrons largely hide the infrared lines.", "A separate calculation of its harmonic spectrum, by frozen waves, found no imaginary mode at its own wavevectors."]}, "run_times": {"this_property": ["r²SCAN relaxation in a fixed cell, 3 runs (8 atoms, 686 k-points, 1 step): 5 to 6 s each on 4 vCPUs (AMD EPYC), summing to 17 s.", "r²SCAN DFPT Γ-point phonons with their ground state, 3 runs (8 atoms, 686 k-points): 62 to 84 s each on 16 vCPUs (AMD EPYC), summing to 3.5 min.", "Together these used 57 vCPU-minutes."]}}